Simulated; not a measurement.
{"material": "amorphous Fe₅₉P₂₃W₁₁Nb₇", "nominal_atomic_percent": {"Fe": 59.0, "Nb": 7.0, "P": 23.0, "W": 11.0}, "how_its_cells_were_made": "The learned potential PET-OMat-S 1.0 cooled 4 melts of about 100 atoms (starting temperature 1800 to 2000 K) at 20 to 22 K/ps, with its pressure corrected to DFT's, to 45% of their starting temperature, and then to 300 K in a few ps. VASP, in r²SCAN at one k-point, with collinear spin from a ferromagnetic start, then relaxed each glass's atoms and volume at 0 K. So fast a quench leaves more disorder than a real glass has, and the composition may really crystallise or unmix.", "cell": "Number 2 of 4. One cell's values scatter about the glass's.", "atoms_in_the_cell": {"Fe": 59, "Nb": 7, "P": 23, "W": 11}, "structure": {"method": "A learned potential's quench, relaxed in r²SCAN by VASP.", "cubic_cell_side_angstrom": 10.852, "positions_angstrom": {"Fe": [[2.13, 10.61, 0.24], [7.15, 0.21, 5.6], [1.29, 4.7, 5.72], [2.03, 6.77, 9.71], [2.17, 8.27, 0.79], [7.6, 5.73, 5.24], [1.91, 9.6, 6.85], [5.46, 2.96, 1.1], [1.8, 4.64, 8.34], [1.18, 1.26, 2.03], [7.16, 9.91, 3.31], [2.48, 5.89, 1.46], [10.66, 9.93, 0.79], [3.34, 8.81, 9.06], [8.87, 6.05, 10.13], [6.54, 5.75, 9.32], [3.98, 4.53, 10.1], [9.04, 2.3, 8.42], [6.02, 4.76, 3.33], [9.85, 2.78, 2.95], [2.47, 7.57, 3.25], [8.13, 2.49, 6.16], [0.7, 3.57, 1.41], [1.71, 7.21, 7.26], [3.27, 9.42, 4.88], [4.66, 6.91, 2.51], [8.94, 0.02, 9.45], [5.84, 7.89, 8.18], [7.03, 7.3, 3.43], [10.49, 3.98, 9.59], [8.72, 7.74, 1.4], [1.18, 2.73, 4.03], [3.31, 0.79, 3.46], [8.86, 8.56, 9.63], [3.01, 3.43, 2.51], [6.43, 3.67, 7.81], [8.17, 7.19, 7.41], [4.04, 9.27, 2.56], [0.45, 8.84, 4.92], [7.69, 3.17, 1.93], [6.87, 1.23, 8.31], [3.39, 2.72, 5.01], [4.43, 0.69, 10.08], [9.84, 3.94, 5.2], [3.28, 5.17, 4.17], [1.2, 0.34, 4.79], [8.54, 4.79, 7.77], [5.5, 0.21, 1.65], [8.47, 8.92, 5.37], [5.23, 4.46, 5.74], [1.59, 9.84, 2.76], [8.13, 10.04, 0.81], [10.55, 6.62, 8.57], [5.91, 8.64, 5.43], [0.21, 7.74, 2.31], [7.04, 1.28, 0.0], [6.25, 8.52, 1.53], [0.09, 5.83, 0.72], [2.33, 0.34, 8.55]], "Nb": [[4.85, 10.42, 7.34], [3.94, 2.46, 7.85], [9.81, 10.65, 3.3], [9.78, 1.63, 0.48], [1.04, 2.33, 6.95], [1.98, 2.26, 10.24], [5.92, 2.04, 3.76]], "P": [[7.07, 7.57, 10.47], [10.2, 8.5, 7.14], [6.39, 5.81, 7.15], [3.56, 1.55, 1.31], [5.23, 6.5, 4.64], [9.35, 4.24, 0.87], [3.88, 8.13, 6.85], [4.51, 4.92, 1.48], [10.14, 1.64, 5.06], [4.22, 9.45, 0.32], [5.81, 2.03, 6.28], [10.7, 7.77, 10.72], [9.28, 7.92, 3.64], [3.18, 4.41, 6.56], [10.67, 4.66, 7.32], [7.84, 3.68, 4.13], [1.51, 6.8, 5.01], [5.19, 10.54, 4.22], [2.89, 0.77, 6.24], [7.84, 1.0, 2.23], [1.72, 4.65, 10.55], [5.43, 2.73, 9.75], [0.13, 1.0, 9.0]], "W": [[10.03, 6.53, 5.63], [9.89, 0.05, 6.88], [6.25, 9.77, 9.85], [0.58, 9.37, 9.1], [4.13, 6.01, 8.09], [7.65, 9.64, 7.58], [6.85, 5.59, 1.04], [4.62, 7.05, 10.7], [0.76, 5.17, 3.32], [9.04, 5.49, 2.96], [7.67, 3.63, 10.1]]}}, "density": {"method": "The volume that VASP's r²SCAN gave after the learned potential's quench.", "known_error": "Against 31 measured amorphous metals it was 3% high on average, and its root-mean-square error in a change was 9%.", "g_per_cm3": 8.68}}